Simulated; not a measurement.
{"formula": "LaP2", "space_group": "Cc", "property": "refractive index and optical absorption", "method": {"name": "r²SCAN by independent particles, moved to HSE06's gap, without excitons, local fields, phonons or spin–orbit coupling", "program": "dft", "known_error": "In our tests on 54 crystals with direct gaps over 1.2 eV, it missed the refractive index measured below the gap by 3% on average, while Abbe numbers were about a quarter too high, and absorption near the edge was often only half the measured."}, "notes": ["Local fields, which are strong in a molecule or a molecular ion, would lower the index most along its bonds, and can halve the birefringence. r²SCAN misplaces the f levels of La, so the transitions from or to them are unreliable.", "The onsets share the error of HSE06's gap. In our tests on 150 semiconductors to which it gave 1 to 4 eV, HSE06 missed the measured gap by 0.3 eV on average, and was up to about 1 eV too narrow in ionic ones.", "Coordinates of k are in the reciprocal axes of the conventional cell."], "structure": {"cell": {"a": 12.598, "b": 14.035, "c": 8.88, "beta": 134.65}, "sites": [["La", "4a", 0, 0.0376, 0], ["La", "4a", 0.1034, 0.4572, 0.9107], ["La", "4a", 0.1765, 0.2279, 0.7529], ["La", "4a", 0.3802, 0.1919, 0.5569], ["P", "4a", 0.0638, 0.1332, 0.3556], ["P", "4a", 0.2045, 0.3794, 0.3185], ["P", "4a", 0.2941, 0.129, 0.146], ["P", "4a", 0.3135, 0.0347, 0.9538], ["P", "4a", 0.3213, 0.3722, 0.6551], ["P", "4a", 0.3954, 0.3691, 0.1049], ["P", "4a", 0.4619, 0.2444, 0.3068], ["P", "4a", 0.4651, 0.1152, 0.9607]], "relaxed_in": "r²SCAN", "starting_structure": "a measured one from the Crystallography Open Database"}, "values": {"refractive_index_at_long_wavelengths": 3.61, "electronic_permittivity": 13.0, "refractive_index_at_589_nm": 4.55, "refractive_index_at_589_nm_by_polarisation": {"along b": 4.42, "at 29° from a": 4.49, "at 16° from c": 4.74}, "birefringence_at_long_wavelengths": 0.075, "birefringence_at_589_nm": 0.322, "abbe_number": null, "onset_of_direct_absorption_at_1_per_μm_eV": 1.41, "onset_above_band_gap_eV": 0.39, "onset_of_direct_absorption_at_10_per_μm_eV": 1.82, "direct_absorption_at_589_nm_per_μm": 22, "efficiency_of_an_ideal_solar_cell_0.5_μm_thick_by_direct_absorption_percent": 21.6}, "ground_state": {"method": "r²SCAN", "program": "dft", "energy_above_hull_meV_per_atom": 0, "magnetic_order": "none"}, "notes_on_the_results": {"notes": ["Every transition is moved up by 0.30 eV, which makes the least direct gap 1.31 eV, as in HSE06. The band gap in HSE06 is 1.02 eV, and without phonons nothing is absorbed between the two.", "The transition across r²SCAN's least direct gap, at the zone-boundary point k = (0, 1, 0), is weak: its Kane energy 2|p|²/m is 0.05 eV, as a mean over polarisations. The first transition at that point whose mean Kane energy is 1 eV or more lies 0.68 eV higher.", "Some polarisation reaches 1 per μm at 1.34 eV, and at 1.44 eV all of them do, a spread of 0.10 eV.", "Up to 8 eV, the mean ε₂, smoothed, has a peak of 16 at 3.3 eV.", "Light of 589 nm lies above the direct gap, so the index there is the real part of a complex one, which we haven't tested and which can change fast with the wavelength. The mean index doesn't rise from 656 nm to 486, where it is 4.48 and 4.21, so it has no Abbe number.", "Sunlight (AM1.5G) offers 47.3 mA/cm² above the band gap of 1.02 eV, of which a film 500 nm thick on a mirror, with no reflection at its front, absorbs 32.8. With only the radiative loss of a perfect absorber with that gap, a film's efficiency would be 21.6%.", "The remaining notes are on the crystal's structure and ground state.", "At its size, the gap in r²SCAN is typically 20 to 40% too narrow, by our tests, and can be under half the real one."]}, "run_times": {"this_property": ["HSE06 single point with band energies (24 atoms, 3×3×3 k-mesh, bands at 1 k-point): 6.4 min on 32 vCPUs (Intel Xeon).", "r²SCAN single point with independent-particle optics, 2 runs (24 atoms, 4×4×4 k-mesh): 1.8 min (1 k-point for the optics, 131 empty bands) and 17 min (199 empty bands) on 16 vCPUs.", "Together these used 8.5 vCPU-hours."]}}